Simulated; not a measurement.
{"formula": "Ta4NbW4", "space_group": "I4/mmm", "property": "electric field gradients and quadrupole couplings", "method": {"name": "r²SCAN", "program": "dft", "known_error": "In our tests on 74 crystals, 83 quadrupole couplings of various elements lay typically 10% from the measured ones, and within 25% four times in five, though small ones can be far off."}, "notes": ["The gradients are for atoms at rest. Vzz is the tensor's principal value of largest size. A coupling is the size of eQVzz/h, for the isotope's tabulated quadrupole moment Q (Stone, IAEA, INDC(NDS)-0833, 2021).", "Spin–orbit coupling is left out, which can move the gradients at and beside Ta and W. In our tests it moved some heavy elements' by next to nothing, and Bi's in Bi₂Se₃ by over half.", "We haven't compared a gradient at W with measurement, so the known error doesn't cover it."], "caution": "Some of these results are doubtful; see the notes after them.", "structure": {"cell": {"a": 9.73, "c": 3.217}, "sites": [["Ta", "8h", 0.3337, 0.3337, 0], ["Nb", "2a", 0, 0, 0], ["W", "8i", 0.3387, 0, 0]], "relaxed_in": "r²SCAN", "starting_structure": "a calculated one from the Alexandria database"}, "values": {"sites": {"Ta": {"Vzz_1e21_V_per_m2": 9.87, "asymmetry": 0.62, "isotope": "181Ta", "quadrupole_coupling_size_MHz": 757, "highest_NQR_line_MHz": 156}, "Nb": {"Vzz_1e21_V_per_m2": -0.31, "asymmetry": 0.0, "Vzz_axis": "along c", "isotope": "93Nb", "quadrupole_coupling_size_MHz": 2.43, "highest_NQR_line_MHz": 0.405}, "W": {"Vzz_1e21_V_per_m2": 2.03, "asymmetry": 0.67}}}, "ground_state": {"method": "r²SCAN", "program": "dft", "energy_above_hull_meV_per_atom": 37, "magnetic_order": "none"}, "notes_on_the_results": {"notes": ["At Nb, a coarser mesh of k-points changes the gradient by 9%.", "By Löwdin's projections, Nb's d orbitals hold 4.52 electrons, and dxy + dx²−y² − (dxz + dyz)/2 − dz² is −0.02, with z along the axis of Vzz. These counts move charge from anions to cations, so they compare only between sites with like neighbours, and to about 0.03 electron. A positive imbalance makes Vzz more positive, but uneven p orbitals, which aren't counted, often outweigh it.", "At Ta and W, a coarser mesh of k-points may change the gradient by up to a quarter, or by 0.04 × 10²¹ V/m² where it is small."]}, "run_times": {"this_property": ["r²SCAN single point with electric field gradients (9 atoms, 2,592 k-points): 8 s on 16 vCPUs (AMD EPYC).", "r²SCAN single point with electric field gradients (9 atoms, 1,280 k-points): 26 s on 4 vCPUs (AMD EPYC).", "r²SCAN single point (9 atoms, 648 k-points): 25 s on 4 vCPUs (AMD EPYC).", "Together these used 5.5 vCPU-minutes."]}}